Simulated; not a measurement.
{"material": "amorphous SiO₂/largely crystalline HfO₂ with an oxide layer of 75% Yb and 25% Mg", "family": "dipole layers between amorphous silica and largely crystalline hafnia", "design": {"dopant": "Mg", "codopant": "Yb", "share": 75}, "added_cations_1e14_per_cm2": {"Mg": 1.81, "Yb": 5.44}, "method": "Learned potentials made this structure. NEP89 quenched the two films, and PET-MAD relaxed them, and then, with every mass set to 25 u, melted the middle of the stack at 5000 K, held it at 3200 K for 4.5 ps, cooled it to 1400 K in 9 ps and then to 100 K, and relaxed it. r²SCAN in VASP at 420 eV (PAW, Γ point, dipole correction) then relaxed it for up to 12 steps, towards 0.12 eV/Å. Atoms tagged 0 stayed where the potentials put them, and those tagged 2 moved as one body. A threshold shift is the vacuum step of a blank, which is the same stack with a layer of HfO₂, less this stack's. The learned potential is poor for open 4f shells, so it melted Lu in place of Yb, and only the DFT relaxation tells the two apart. There Yb is trivalent, with its 4f electrons held in the core, so their levels are left out of the gap. Our DFT code has no PAW file of Eu, Gd or Yb with 4f in the core, so VASP calculated these cells. The undoped ones are our DFT code's.", "check_against_measurements": "This method missed its check: for six elements, differences between mean shifts were 0.32 V off, where 0.25 was allowed and predicting no change gives 0.44. That supports a large change's direction, and not its size. The other quantities are unchecked. No measured shift was compared for Yb.", "limits": "There is no silicon channel, gate metal or fixed charge, and the layer was put at the interface by hand. The potentials have no explicit long-range electrostatics. PET-MAD's energies favour large dipoles more than r²SCAN's do, so it probably exaggerates differences between layers. The slab's free faces can set its gap. The melt's height is fixed by an assumed volume for each oxide, which the added thickness mostly repeats.", "note": "This is one small glass. Its step scatters from glass to glass by 0.6 to 1.2 V, depending on the layer, so only the mean of many is a prediction. A state's shares are of its weight inside VASP's PAW spheres, and another division would give other shares.", "zero_of_the_shifts": "The blank only adds HfO₂ to HfO₂, which should shift nothing, yet its vacuum step lies 0.26 ± 0.05 V from that of the stack with no layer, for an unknown cause. So the zero of these shifts is unsure by about that much, and those from the blank were mostly more negative than the measured ones.", "threshold_shift_of_all_cells_V": {"mean": -0.277, "standard_error": 0.067, "cells": 126, "mean_from_the_stack_with_no_layer": -0.003}, "r2SCAN": {"vacuum_step_hafnia_less_silica_eV": -1.339, "slab_gap_eV": 3.872, "highest_filled_state_shares": {"O": 0.94, "Si": 0.0, "Hf": 0.06, "Yb": 0.0, "Mg": 0.0}, "lowest_empty_state_shares": {"O": 0.18, "Si": 0.0, "Hf": 0.71, "Yb": 0.1, "Mg": 0.01}, "threshold_shift_V": 0.591, "largest_force_left_eV_per_angstrom": 0.142, "dopants": {"Mg": {"effective_coordination_number": 4.0, "oxygen_bond_angstrom": 1.983, "share_of_its_oxygens_on_Si": 0.38, "share_of_its_oxygens_on_Hf": 0.62}, "Yb": {"effective_coordination_number": 4.53, "oxygen_bond_angstrom": 2.15, "share_of_its_oxygens_on_Si": 0.42, "share_of_its_oxygens_on_Hf": 0.58}}, "Si_O_Si_bridges": 43, "oxygens_on_one_Si": 10, "O_O_bonds": 0}, "structure_from_the_learned_potentials": {"cell_angstrom": [10.5, 10.5, 29.0], "elements": "O Si Si O Si Si O O O O O O O O Si Si O Si O O Si O Si O O O O O O O O O Si Si Si Si O Si O O O O O O O O O Si Si Si O O Si O Si Si Si O O Si O Si O O O O O O O O Si O O O O Hf O Hf Hf O O Hf O O Hf O O O O O O O O O Hf O O O O Hf Hf O Hf Hf Hf O O Hf O Hf O O Hf Hf Hf O Hf O Hf Hf O Hf O O O O O O O O O O O O Hf O O Hf O O Hf Hf O O Yb O Yb O O Yb O O O O Yb Mg O O Mg O Yb O Yb", "tags": "0011110101001001111010101000011110000011100111111000010001011110000010012121122121112112222211121212122112222122222112121111111221211112222112121111111111111111111", "positions_angstrom": [[3.792, 8.636, 7.822], [7.759, 6.128, 6.089], [9.833, 1.067, 9.586], [0.381, 7.856, 13.117], [0.005, 8.741, 9.091], [0.236, 6.276, 12.879], [2.529, 9.743, 5.893], [3.834, 5.294, 10.043], [0.84, 8.974, 7.696], [9.179, 6.19, 12.35], [9.82, 1.981, 8.225], [0.315, 0.647, 6.205], [1.007, 8.713, 10.364], [5.934, 2.507, 5.799], [5.158, 8.145, 8.564], [1.349, 8.856, 13.94], [8.281, 3.691, 12.221], [3.187, 1.063, 9.244], [0.321, 3.121, 11.701], [5.305, 6.587, 8.181], [9.323, 2.443, 12.033], [7.894, 6.068, 7.7], [2.918, 6.038, 11.373], [7.062, 10.428, 5.753], [6.175, 2.836, 10.018], [6.581, 5.103, 5.641], [7.075, 1.338, 7.951], [5.059, 8.904, 5.516], [7.426, 7.683, 5.68], [5.368, 8.334, 10.123], [1.326, 5.787, 11.733], [6.388, 0.206, 10.294], [8.26, 5.144, 11.513], [0.003, 4.905, 6.228], [1.467, 10.311, 6.978], [2.9, 5.617, 6.022], [6.392, 8.9, 7.821], [5.436, 4.038, 6.106], [3.699, 5.218, 12.501], [3.114, 7.622, 11.219], [8.82, 1.716, 10.657], [0.161, 3.307, 6.075], [8.515, 2.015, 5.902], [6.763, 5.692, 11.781], [0.725, 0.969, 10.497], [9.512, 10.023, 9.22], [2.402, 1.972, 12.728], [6.003, 9.404, 11.218], [6.118, 1.434, 9.26], [7.073, 1.446, 6.332], [10.377, 5.223, 7.827], [4.625, 1.343, 8.53], [3.629, 8.592, 6.186], [8.74, 5.039, 9.986], [6.535, 8.962, 6.182], [9.963, 1.967, 6.605], [4.356, 5.309, 8.446], [2.767, 2.371, 10.197], [9.2, 5.596, 5.507], [1.569, 2.112, 11.335], [3.139, 10.24, 10.232], [2.388, 9.093, 11.114], [9.675, 7.362, 9.117], [1.372, 5.433, 5.554], [4.016, 4.548, 5.435], [2.956, 5.472, 7.648], [5.168, 4.098, 7.722], [2.117, 0.875, 8.052], [9.318, 1.561, 13.336], [3.246, 7.139, 5.614], [9.157, 5.873, 8.68], [4.816, 9.793, 12.228], [4.344, 7.506, 23.565], [4.39, 6.306, 17.176], [0.846, 10.32, 23.52], [8.217, 8.458, 17.464], [4.392, 8.902, 19.927], [0.846, 3.7, 22.03], [4.346, 8.952, 22.043], [1.325, 0.982, 19.144], [6.098, 5.115, 21.548], [2.846, 2.508, 19.534], [0.188, 2.058, 16.307], [0.224, 5.532, 14.31], [4.345, 3.699, 22.032], [10.067, 7.431, 17.202], [6.08, 4.238, 17.499], [6.098, 10.365, 21.558], [0.845, 5.065, 23.505], [7.843, 10.319, 23.519], [7.848, 5.066, 23.505], [2.596, 5.114, 21.549], [7.449, 3.892, 19.757], [1.07, 3.495, 19.846], [2.592, 9.81, 19.393], [7.843, 2.262, 23.561], [7.007, 6.663, 18.271], [7.843, 7.506, 23.563], [5.969, 9.187, 17.558], [6.095, 6.361, 23.135], [6.295, 6.065, 16.366], [4.344, 2.26, 23.563], [0.846, 8.953, 22.045], [7.659, 2.887, 17.946], [6.028, 3.14, 14.65], [2.596, 2.585, 21.748], [9.596, 7.839, 21.753], [7.845, 8.952, 22.044], [9.594, 10.365, 21.563], [6.026, 5.152, 19.39], [6.095, 7.838, 21.752], [2.595, 10.366, 21.561], [9.595, 6.36, 23.135], [9.594, 1.118, 23.144], [2.595, 6.361, 23.135], [7.896, 9.465, 19.541], [9.898, 5.766, 16.171], [0.845, 2.262, 23.56], [0.389, 3.167, 17.863], [6.095, 1.114, 23.142], [8.091, 6.973, 15.783], [9.919, 0.141, 19.443], [6.435, 1.219, 18.129], [7.881, 9.771, 15.888], [9.743, 9.868, 17.632], [2.484, 9.005, 17.632], [4.044, 0.851, 19.345], [9.594, 2.586, 21.749], [4.349, 10.318, 23.517], [2.542, 2.944, 17.677], [4.346, 5.065, 23.505], [0.756, 9.124, 19.957], [6.817, 4.961, 14.689], [1.086, 4.974, 16.939], [5.88, 10.184, 19.369], [9.596, 5.114, 21.547], [6.094, 2.586, 21.749], [7.844, 3.701, 22.03], [2.596, 7.84, 21.753], [4.383, 3.9, 19.832], [6.229, 0.334, 16.192], [2.595, 1.116, 23.143], [9.281, 1.976, 18.755], [0.845, 7.506, 23.564], [3.161, 4.665, 16.753], [4.353, 10.307, 15.541], [7.087, 7.16, 13.528], [2.273, 8.049, 14.983], [9.099, 4.27, 17.265], [4.144, 0.627, 13.522], [7.434, 2.209, 16.003], [2.158, 9.619, 12.689], [4.138, 3.614, 15.217], [5.586, 7.408, 15.002], [5.363, 4.142, 11.309], [0.797, 8.912, 16.718], [5.028, 2.878, 12.901], [7.118, 8.661, 12.108], [3.235, 3.605, 13.461], [6.07, 1.124, 14.322], [9.473, 0.817, 15.251], [0.472, 9.811, 14.903], [3.983, 8.333, 16.24]]}, "structure_after_r2SCAN": {"cell_angstrom": [10.5, 10.5, 29.0], "elements": "O Si Si O Si Si O O O O O O O O Si Si O Si O O Si O Si O O O O O O O O O Si Si Si Si O Si O O O O O O O O O Si Si Si O O Si O Si Si Si O O Si O Si O O O O O O O O Si O O O O Hf O Hf Hf O O Hf O O Hf O O O O O O O O O Hf O O O O Hf Hf O Hf Hf Hf O O Hf O Hf O O Hf Hf Hf O Hf O Hf Hf O Hf O O O O O O O O O O O O Hf O O Hf O O Hf Hf O O Yb O Yb O O Yb O O O O Yb Mg O O Mg O Yb O Yb", "tags": "0011110101001001111010101000011110000011100111111000010001011110000010012121122121112112222211121212122112222122222112121111111221211112222112121111111111111111111", "positions_angstrom": [[3.792, 8.636, 7.822], [7.759, 6.128, 6.089], [9.854, 1.064, 9.579], [0.507, 7.784, 13.031], [0.005, 8.734, 9.088], [0.324, 6.222, 12.705], [2.529, 9.743, 5.893], [3.852, 5.268, 10.024], [0.84, 8.974, 7.696], [9.239, 6.164, 12.256], [9.82, 1.981, 8.225], [0.315, 0.647, 6.205], [1.043, 8.716, 10.324], [5.934, 2.507, 5.799], [5.158, 8.145, 8.564], [1.534, 8.772, 13.809], [8.314, 3.669, 12.21], [3.194, 1.072, 9.232], [0.342, 3.176, 11.612], [5.305, 6.587, 8.181], [9.376, 2.446, 11.963], [7.894, 6.068, 7.7], [2.929, 6.028, 11.278], [7.062, 10.428, 5.753], [6.14, 2.868, 10.032], [6.581, 5.103, 5.641], [7.075, 1.338, 7.951], [5.059, 8.904, 5.516], [7.426, 7.683, 5.68], [5.405, 8.35, 10.114], [1.317, 5.79, 11.471], [6.41, 0.246, 10.259], [8.285, 5.097, 11.462], [0.003, 4.905, 6.228], [1.467, 10.311, 6.978], [2.9, 5.617, 6.022], [6.392, 8.9, 7.821], [5.436, 4.038, 6.106], [3.635, 5.232, 12.471], [3.162, 7.606, 11.127], [8.82, 1.736, 10.608], [0.161, 3.307, 6.075], [8.515, 2.015, 5.902], [6.812, 5.709, 11.693], [0.747, 0.984, 10.497], [9.524, 10.021, 9.224], [2.427, 2.039, 12.721], [6.09, 9.43, 11.162], [6.114, 1.474, 9.249], [7.073, 1.446, 6.332], [10.377, 5.223, 7.827], [4.625, 1.343, 8.53], [3.629, 8.592, 6.186], [8.764, 4.974, 9.942], [6.535, 8.962, 6.182], [9.963, 1.967, 6.605], [4.356, 5.309, 8.446], [2.79, 2.376, 10.185], [9.2, 5.596, 5.507], [1.593, 2.145, 11.325], [3.207, 10.239, 10.193], [2.446, 9.078, 11.029], [9.67, 7.357, 9.133], [1.372, 5.433, 5.554], [4.016, 4.548, 5.435], [2.956, 5.472, 7.648], [5.168, 4.098, 7.722], [2.117, 0.875, 8.052], [9.487, 1.492, 13.204], [3.246, 7.139, 5.614], [9.157, 5.873, 8.68], [4.955, 9.78, 12.241], [4.618, 7.59, 23.187], [4.851, 6.385, 17.196], [1.12, 10.404, 23.142], [8.475, 8.436, 17.167], [4.658, 8.94, 19.592], [1.12, 3.784, 21.652], [4.62, 9.036, 21.665], [1.591, 0.988, 18.827], [6.372, 5.199, 21.17], [3.1, 2.451, 19.213], [0.519, 2.054, 16.01], [0.424, 5.4, 14.086], [4.619, 3.783, 21.654], [10.297, 7.417, 16.994], [6.397, 4.233, 17.143], [6.371, 10.449, 21.18], [1.119, 5.15, 23.127], [8.117, 10.404, 23.141], [8.121, 5.151, 23.127], [2.87, 5.198, 21.171], [7.699, 3.937, 19.419], [1.357, 3.52, 19.508], [2.872, 9.827, 19.07], [8.117, 2.346, 23.183], [7.404, 6.658, 17.982], [8.117, 7.591, 23.186], [6.274, 9.162, 17.284], [6.368, 6.446, 22.757], [6.599, 6.074, 16.092], [4.617, 2.344, 23.185], [1.12, 9.038, 21.667], [7.952, 2.889, 17.669], [6.139, 3.208, 14.639], [2.87, 2.669, 21.37], [9.87, 7.923, 21.375], [8.119, 9.037, 21.666], [9.868, 10.45, 21.185], [6.291, 5.232, 19.019], [6.368, 7.923, 21.374], [2.868, 10.45, 21.183], [9.868, 6.444, 22.757], [9.868, 1.202, 22.766], [2.869, 6.446, 22.757], [8.178, 9.479, 19.271], [10.206, 5.751, 15.959], [1.119, 2.346, 23.182], [0.677, 3.159, 17.551], [6.368, 1.198, 22.764], [8.375, 6.946, 15.489], [10.184, 0.158, 19.108], [6.739, 1.216, 17.853], [8.102, 9.713, 15.556], [9.953, 9.901, 17.306], [2.744, 8.959, 17.366], [4.335, 0.854, 18.986], [9.868, 2.671, 21.372], [4.623, 10.402, 23.139], [2.78, 2.88, 17.375], [4.62, 5.15, 23.127], [1.025, 9.161, 19.599], [6.998, 4.95, 14.429], [1.399, 5.015, 16.728], [6.168, 10.189, 19.042], [9.87, 5.198, 21.17], [6.367, 2.67, 21.371], [8.118, 3.785, 21.653], [2.87, 7.924, 21.375], [4.583, 3.997, 19.37], [6.51, 0.326, 15.921], [2.869, 1.201, 22.765], [9.57, 1.987, 18.445], [1.119, 7.59, 23.186], [3.502, 4.758, 16.948], [4.599, 10.291, 15.393], [7.338, 7.221, 13.33], [2.53, 7.958, 14.776], [9.384, 4.247, 16.954], [4.244, 0.699, 13.429], [7.723, 2.177, 15.755], [2.266, 9.61, 12.586], [4.318, 3.878, 15.243], [5.807, 7.381, 14.796], [5.349, 4.166, 11.355], [1.024, 8.877, 16.554], [4.994, 2.943, 12.968], [7.305, 8.718, 11.938], [3.214, 3.695, 13.585], [6.184, 1.221, 14.163], [9.722, 0.765, 15.1], [0.692, 9.737, 14.777], [4.26, 8.311, 16.016]]}, "run_times": ["melt and quench of 2 cells with the learned potential PET-MAD, 64 runs (163 atoms): 2,110 to 5,695 s each on 4 vCPUs (AMD EPYC, Intel Xeon).", "r²SCAN relaxation in VASP, 128 runs (163 atoms): 940 to 15,876 s each on 16 vCPUs (AMD EPYC, Intel Xeon).", "HSE06 single point in VASP, 4 runs (163 atoms): 1,570 to 2,206 s each on 16 vCPUs (AMD EPYC)."]}